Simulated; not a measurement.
{"formula": "RbAgSe4", "space_group": "P2_12_12_1", "property": "point defect", "of": {"defect": "F on Se's site", "site": ["Se", "4a", 0.1917, 0.8617, 0.1034]}, "method": {"name": "HSE06 supercell at one k-point, with the atoms held where r²SCAN+rVV10 left them after a search in PBEsol, and corrected for its size", "program": "VASP 6.6.1, with our DFT code for the band gap and the permittivities, and pydefect 0.10.1 for the correction"}, "notes": ["Charges from +1 to −3 were calculated, in a supercell of 48 atoms whose images lie 10.6 Å apart. There, at one mean-value k-point, away from Γ, VASP relaxed 21 defect structures with PBEsol, and then, with r²SCAN+rVV10, the best at each charge that the defect held. A relaxation stops, often at its first step in the second functional, once it is predicted to gain under 4 meV more in the first or 8 meV in the second, and that gain is counted. One that runs out of steps may have up to 50 meV left. The size correction (after Kumagai and Oba) uses a static permittivity of 8.6 to 9.8 by axis. Of three sites it is on the one that is lowest at a charge of +1, by 0.35 and 0.43 eV in PBEsol. Its other charges were started only there, and on another site its levels may differ. Of the four sites that Se has, only three were calculated.", "Only the nearest neighbours are listed, so longer bonds may be left out.", "The remaining notes are on the crystal's structure and ground state.", "r²SCAN+rVV10 puts Cu's and Ag's filled d levels too high, so such a compound's gap is typically 0.6 to 1.1 eV too narrow, and can close."], "caution": "Some of these results are doubtful; see the notes after them.", "values": {"host_band_gap_eV": 1.95, "stable_charges": null, "transition_levels": [{"charges": "+1/0", "above_valence_band_eV": 0.57, "below_conduction_band_eV": 1.37}, {"charges": "0/-1", "above_valence_band_eV": 0.91, "below_conduction_band_eV": 1.03}, {"charges": "-1/-3", "above_valence_band_eV": null, "below_conduction_band_eV": null}]}, "structure": {"cell": {"a": 5.765, "b": 8.852, "c": 13.274}, "sites": [["Rb", "4a", 0.1654, 0.055, 0.3388], ["Ag", "4a", 0.0353, 0.1349, 0.0661], ["Se", "4a", 0.0873, 0.5799, 0.9227], ["Se", "4a", 0.1301, 0.6825, 0.6153], ["Se", "4a", 0.135, 0.3626, 0.8168], ["Se", "4a", 0.1917, 0.8617, 0.1034]], "relaxed_in": "r²SCAN+rVV10", "starting_structure": "a measured one from the Crystallography Open Database"}, "ground_state": {"method": "r²SCAN+rVV10", "program": "our DFT code", "energy_above_hull_meV_per_atom": 0, "magnetic_order": "none"}, "notes_on_the_results": {"notes": ["VASP then ran HSE06 on five of the defect's structures and on the perfect cell, with the atoms held. Those are the states that were stable in r²SCAN or might become so, and the hybrid hasn't tested any other charge. The valence-band top is the perfect cell's highest level, moved by r²SCAN's step from its k-point to the true top, and the gap of 1.9 eV is HSE06's by our DFT code.", "The study in r²SCAN has these doubts. At a charge of −3, but for the move of the conduction-band bottom to HSE06's, electrons are bound hardly more deeply than in the perfect crystal, if at all, and may lie on the host. So that charge isn't counted. Whether a charge more negative than −1 is stable isn't known, since that turns on an energy that this method can't give. The hybrid ran only on its structures, so a level beside a charge of −3 isn't settled here either.", "As the Fermi level rises through the gap, the defect's charge seems to go from +1 to 0, then −1, then −3. (+1/0) lies 0.57 eV above the valence-band top and 1.37 eV below the conduction-band bottom. (0/−1) lies 0.91 eV above the valence-band top and 1.03 eV below the conduction-band bottom. (−1/−3) isn't settled, and came out 1.91 eV above the valence-band top and 0.04 eV below the conduction-band bottom. It takes more than one electron at once, but there the charge −2 lies 0.08 eV higher, so near that a negative U isn't shown.", "Counting from the valence-band top, the study from r²SCAN+rVV10's energies, in the same gap, has (+1/0) at 0.38 eV; (0/−1) at 0.90 eV; (−1/−3) at 1.80 eV. Not all of that study's levels are settled.", "At a charge of +1, it has 1 Se at 1.95 Å, where Se had 1 Se at 2.36 Å and 1 Ag at 2.63 Å (of which 1 Ag is now 3.70 Å away), and lies 1.1 Å off the site. At a charge of 0, with one unpaired electron and 38% of the atoms' spin on one Se, it has 1 Ag at 2.36 Å, 1 Se at 2.76 Å and 1 Rb at 2.87 Å, where Se had 1 Se at 2.36 Å and 1 Ag at 2.63 Å (of which 1 Se is now 3.28 Å away), and lies 0.8 Å off the site, and one Rb atom has moved 0.8 Å towards the defect's site. At a charge of −1, it has 1 Ag at 2.37 Å, 2 Se at 2.69 to 2.79 Å and 1 Rb at 2.78 Å, where Se had 1 Se at 2.36 Å and 1 Ag at 2.63 Å (of which 1 Se is now 3.12 Å away), and lies 1.6 Å off the site, and one Se atom has moved 1.0 Å towards the defect's site. At a charge of −3, it has 1 Se at 2.38 Å and 2 Rb at 2.64 to 2.68 Å, where Se had 1 Se at 2.36 Å and 1 Ag at 2.63 Å (of which 1 Ag is now 4.61 Å away and 1 Se is now 3.72 Å away), and lies 1.6 Å off the site, and one Ag atom has moved 1.0 Å away from the defect's site.", "At a charge of −3 at least one starting structure didn't settle, or rearranged the whole cell, and is left out. That near the conduction-band bottom, and at so high a charge, (−1/−3) may not lie in the gap at all, given the error of the correction for the cell's size."], "on_the_method": {"known_error": "Twenty donors' levels were 0.13 eV from measured ones on average, but the eight deeper than 0.1 eV were 0.3 off and the worst 1.2."}}, "run_times": {"this_property": ["Our DFT code, r²SCAN single point (24 atoms, 16 k-points): 30 s on 4 vCPUs (AMD EPYC).", "Our DFT code, r²SCAN single point (24 atoms, 60 k-points): 22 s on 16 vCPUs (AMD EPYC).", "Our DFT code, r²SCAN single point with band energies, 2 runs (24 atoms, 16 k-points): 21 s (bands at 21 k-points) and 38 s (bands at 43 k-points) on 16 vCPUs (AMD EPYC).", "Our DFT code, r²SCAN single point with band energies, 2 runs (24 atoms): 36 s (16 k-points, bands at 6 k-points) and 49 s (32 k-points, bands at 4 k-points) on 4 vCPUs (AMD EPYC).", "Our DFT code, HSE06 single point with band energies (24 atoms, 16 k-points, bands at 3 k-points): 4.8 min on 32 vCPUs (AMD EPYC).", "Our DFT code, r²SCAN DFPT Γ-point phonons, permittivity and Born charges with their ground state (24 atoms, 36 k-points, further k-points of its own for the field's response): 6.9 min on 16 vCPUs (AMD EPYC).", "pydefect, finite-size charge corrections, 26 runs: 2 to 3 s each on 4 vCPUs, summing to 57 s.", "Its runs, timed or not, include those on the perfect crystal, and the semilocal search for the defect's structures."]}}